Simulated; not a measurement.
{"formula": "K2ZnSbH", "space_group": "P2_1/m", "property": "electric field gradients and quadrupole couplings", "method": {"name": "r²SCAN+rVV10", "program": "dft", "known_error": "In our tests on 74 crystals, 83 quadrupole couplings of various elements lay typically 10% from the measured ones, and within 25% four times in five, though small ones can be far off."}, "notes": ["The gradients are for atoms at rest. Vzz is the tensor's principal value of largest size. A coupling is the size of eQVzz/h, for the isotope's tabulated quadrupole moment Q (Stone, IAEA, INDC(NDS)-0833, 2021). A site's number counts its element's sites in the structure's order.", "Spin–orbit coupling is left out, which can move the gradients at and beside Sb. In our tests it moved some heavy elements' by next to nothing, and Bi's in Bi₂Se₃ by over half.", "Our tests had no ²H.", "The remaining notes are on the crystal's structure and ground state.", "The gap in r²SCAN+rVV10 is typically 20 to 30% too narrow, by our tests."], "values": {"sites": {"K1": {"Vzz_1e21_V_per_m2": -1.22, "asymmetry": 0.46, "isotope": "39K", "quadrupole_coupling_size_MHz": 1.78, "highest_NQR_line_MHz": 0.92}, "K2": {"Vzz_1e21_V_per_m2": -0.92, "asymmetry": 0.1, "isotope": "39K", "quadrupole_coupling_size_MHz": 1.34, "highest_NQR_line_MHz": 0.671}, "Zn": {"Vzz_1e21_V_per_m2": 14.7, "asymmetry": 0.02, "isotope": "67Zn", "quadrupole_coupling_size_MHz": 43.4, "highest_NQR_line_MHz": 13.0}, "Sb": {"Vzz_1e21_V_per_m2": 11.2, "asymmetry": 0.41, "Vzz_axis": "along b", "isotope": "121Sb", "quadrupole_coupling_size_MHz": 147, "highest_NQR_line_MHz": 42.8}, "H": {"Vzz_1e21_V_per_m2": 0.66, "asymmetry": 0.06, "isotope": "2H", "quadrupole_coupling_size_MHz": 0.045, "highest_NQR_line_MHz": 0.035}}}, "structure": {"cell": {"a": 7.016, "b": 4.444, "c": 9.573, "beta": 108.65}, "sites": [["K", "2e", 0.1956, 0.25, 0.4032], ["K", "2e", 0.2169, 0.25, 0.959], ["Zn", "2e", 0.5533, 0.25, 0.7632], ["Sb", "2e", 0.6498, 0.25, 0.2867], ["H", "2e", 0.8043, 0.25, 0.8323]], "relaxed_in": "r²SCAN+rVV10", "starting_structure": "a calculated one from the Alexandria database"}, "ground_state": {"method": "r²SCAN+rVV10", "program": "dft", "energy_above_hull_meV_per_atom": 21, "magnetic_order": "none"}, "notes_on_the_results": {"notes": ["By Löwdin's projections, Sb's p orbital along the axis of Vzz holds 1.45 electrons, and the two across it 1.63 each on average. These counts move charge from anions to cations, so they compare only between sites with like neighbours, and to about 0.03 electron. In our tests an imbalance of under 0.2 electron followed the gradient poorly."]}, "run_times": {"this_property": ["r²SCAN+rVV10 single point with electric field gradients (10 atoms, 140 k-points): 6 s on 16 vCPUs (AMD EPYC).", "r²SCAN+rVV10 single point (10 atoms, 140 k-points): 7 s on 16 vCPUs (AMD EPYC).", "Together these used 3.5 vCPU-minutes."]}}